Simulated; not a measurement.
{"material": "amorphous SiO₂/largely crystalline HfO₂ with an oxide layer of Ce", "family": "dipole layers between amorphous silica and largely crystalline hafnia", "design": {"dopant": "Ce", "codopant": null, "share": 50}, "added_cations_1e14_per_cm2": {"Ce": 7.26}, "method": "Learned potentials made this structure. NEP89 quenched the two films, and PET-MAD relaxed them, and then, with every mass set to 25 u, melted the middle of the stack at 5000 K, held it at 3200 K for 4.5 ps, cooled it to 1400 K in 9 ps and then to 100 K, and relaxed it. r²SCAN at 500 eV (PAW, Γ point, dipole correction) then relaxed it for up to 12 steps, towards 0.12 eV/Å. Atoms tagged 0 stayed where the potentials put them, and those tagged 2 moved as one body. The undoped stacks' and crystalline oxides' values were calculated beforehand in the DFT code, with the same PAW files. A threshold shift is the vacuum step of a blank, which is the same stack with a layer of HfO₂, less this stack's.", "check_against_measurements": "This method missed its check: for six elements, differences between mean shifts were 0.32 V off, where 0.25 was allowed and predicting no change gives 0.44. That supports a large change's direction, and not its size. The other quantities are unchecked. No measured shift was compared for Ce.", "limits": "There is no silicon channel, gate metal or fixed charge, and the layer was put at the interface by hand. The potentials have no explicit long-range electrostatics. PET-MAD's energies favour large dipoles more than r²SCAN's do, so it probably exaggerates differences between layers. The slab's free faces can set its gap. The melt's height is fixed by an assumed volume for each oxide, which the added thickness mostly repeats.", "note": "This is one small glass. Its step scatters from glass to glass by 0.6 to 1.2 V, depending on the layer, so only the mean of many is a prediction. A state's shares are as the DFT code divides it among the atoms, and another division would give other shares.", "zero_of_the_shifts": "The blank only adds HfO₂ to HfO₂, which should shift nothing, yet its vacuum step lies 0.26 ± 0.05 V from that of the stack with no layer, for an unknown cause. So the zero of these shifts is unsure by about that much, and those from the blank were mostly more negative than the measured ones.", "threshold_shift_of_all_cells_V": {"mean": -0.481, "standard_error": 0.057, "cells": 124, "mean_from_the_stack_with_no_layer": -0.22}, "r2SCAN": {"vacuum_step_hafnia_less_silica_eV": -0.485, "slab_gap_eV": 0.719, "highest_filled_state_shares": {"O": 0.95, "Si": 0.0, "Hf": 0.05, "Ce": 0.0}, "lowest_empty_state_shares": {"O": 0.04, "Si": 0.0, "Hf": 0.0, "Ce": 0.96}, "threshold_shift_V": -0.311, "largest_force_left_eV_per_angstrom": 0.071, "dopants": {"Ce": {"effective_coordination_number": 4.72, "oxygen_bond_angstrom": 2.221, "share_of_its_oxygens_on_Si": 0.53, "share_of_its_oxygens_on_Hf": 0.53}}, "Si_O_Si_bridges": 38, "oxygens_on_one_Si": 20, "O_O_bonds": 0}, "structure_from_the_learned_potentials": {"cell_angstrom": [10.5, 10.5, 29.0], "elements": "O Si O O Si O O O Si O O O Si Si O O Si O O Si Si Si O O O O O O O Si Si O O Si O Si Si O Si O O O O O O O Si O O Si O Si O Si O Si O O O Si O O O Si O O Si Si O O O O O O Hf O O Hf O Hf O Hf O O Hf O O O O O O Hf O O Hf Hf O O Hf O Hf O O O O O O Hf Hf Hf O Hf O Hf Hf O Hf O O O O Hf O O O Hf Hf O O Hf O O O Hf O O Hf O O O Hf O O O O Ce O O O O O Ce O Ce Ce Ce O O O O Ce O O O O O Ce Ce", "tags": "111010011110011110000000011011011100110100001000111110100110100100001011222122221211212122112121111122112111112221121122112212211222121112221221111111111111111111111111", "positions_angstrom": [[2.455, 8.544, 16.762], [8.786, 9.928, 11.782], [5.999, 6.234, 8.876], [5.727, 4.44, 7.1], [2.863, 8.372, 10.78], [9.86, 3.636, 5.7], [4.069, 10.345, 7.438], [8.484, 6.814, 14.303], [8.947, 3.19, 17.195], [6.761, 3.872, 9.475], [3.299, 8.446, 12.38], [3.89, 1.062, 5.096], [5.192, 7.603, 5.884], [6.03, 2.615, 10.207], [0.584, 5.14, 9.802], [3.222, 5.727, 8.891], [1.639, 6.123, 9.084], [2.062, 2.992, 5.449], [9.553, 6.292, 5.858], [6.739, 4.906, 8.257], [4.602, 10.347, 5.893], [10.162, 10.208, 6.326], [0.714, 2.523, 7.636], [4.682, 3.587, 5.012], [3.867, 2.398, 7.355], [4.364, 10.149, 17.48], [1.553, 3.717, 14.217], [0.279, 1.008, 5.528], [9.015, 2.192, 9.362], [8.415, 8.5, 9.23], [3.622, 2.554, 5.735], [8.19, 7.272, 10.321], [3.224, 1.321, 9.594], [3.46, 9.819, 13.325], [6.201, 0.14, 6.061], [4.479, 6.776, 8.728], [9.08, 8.303, 14.226], [0.705, 1.333, 9.953], [4.22, 1.172, 8.38], [2.183, 9.834, 10.694], [7.399, 4.626, 5.124], [4.439, 8.884, 5.186], [8.222, 4.952, 7.571], [5.248, 6.187, 5.089], [5.656, 1.494, 9.076], [1.017, 6.368, 7.565], [5.783, 4.693, 5.507], [9.318, 7.638, 8.194], [0.597, 5.831, 12.789], [1.678, 5.362, 13.912], [2.08, 1.802, 12.005], [2.079, 0.943, 10.629], [7.78, 3.917, 16.306], [8.778, 4.847, 6.024], [4.389, 0.502, 12.688], [7.301, 9.563, 6.564], [8.658, 9.953, 5.785], [9.006, 1.268, 14.674], [4.163, 7.952, 9.863], [10.303, 7.266, 6.949], [7.181, 2.043, 11.204], [10.142, 0.188, 7.88], [4.367, 7.405, 7.254], [8.78, 2.269, 10.997], [7.586, 9.566, 8.166], [0.325, 8.695, 6.296], [10.347, 1.604, 8.647], [0.586, 2.57, 6.021], [7.26, 9.967, 12.272], [6.732, 8.081, 6.161], [9.049, 9.634, 10.22], [1.683, 7.38, 10.196], [8.709, 9.371, 21.974], [5.209, 6.648, 22.173], [1.71, 8.123, 23.559], [7.861, 9.561, 17.586], [3.451, 1.727, 23.982], [10.456, 0.286, 22.452], [5.202, 4.119, 21.976], [10.456, 5.535, 22.46], [8.033, 9.395, 14.857], [5.211, 8.122, 23.563], [3.604, 5.574, 20.321], [6.899, 6.357, 17.94], [6.957, 0.284, 22.46], [2.636, 3.043, 18.945], [6.955, 1.724, 23.988], [1.676, 7.919, 19.281], [10.459, 9.418, 23.926], [1.707, 6.648, 22.171], [1.439, 5.71, 17.871], [6.223, 0.163, 17.892], [1.706, 1.398, 22.167], [0.691, 0.705, 15.87], [8.703, 2.871, 23.564], [2.687, 0.071, 16.117], [9.338, 6.419, 17.174], [8.733, 7.728, 19.798], [9.312, 10.338, 16.291], [5.529, 2.548, 14.072], [1.704, 2.87, 23.56], [6.962, 9.418, 23.936], [10.291, 8.56, 15.294], [5.653, 2.031, 18.177], [3.459, 6.978, 23.982], [9.299, 3.639, 11.661], [5.132, 4.491, 18.436], [9.007, 9.512, 19.363], [1.6, 1.525, 19.768], [5.414, 6.276, 19.356], [10.456, 1.723, 23.984], [3.457, 5.535, 22.458], [8.708, 6.649, 22.172], [1.706, 6.045, 19.785], [8.716, 2.19, 19.994], [8.706, 1.401, 22.17], [0.693, 7.475, 16.886], [10.3, 9.21, 17.75], [3.461, 9.42, 23.934], [10.46, 6.976, 23.987], [8.724, 3.864, 18.677], [7.477, 6.138, 15.993], [5.214, 9.369, 21.978], [5.207, 1.397, 22.174], [6.984, 5.678, 20.381], [8.71, 8.122, 23.56], [6.956, 5.534, 22.461], [10.366, 5.634, 20.313], [3.335, 0.391, 20.305], [3.456, 0.284, 22.457], [6.947, 4.166, 23.937], [1.713, 9.369, 21.973], [4.689, 8.104, 19.169], [5.203, 2.872, 23.562], [7.443, 0.317, 19.839], [10.322, 0.305, 20.263], [8.634, 5.932, 19.102], [8.698, 4.121, 21.979], [6.961, 6.974, 23.988], [1.704, 4.119, 21.977], [3.121, 9.295, 18.907], [10.449, 4.166, 23.933], [3.452, 4.169, 23.934], [9.414, 0.986, 11.906], [6.465, 0.931, 16.043], [3.81, 2.886, 12.973], [3.354, 2.03, 15.937], [0.093, 2.767, 20.105], [6.871, 2.816, 20.445], [3.684, 4.808, 16.286], [1.519, 6.248, 15.278], [6.389, 0.366, 14.001], [5.955, 7.531, 15.801], [5.478, 3.302, 16.301], [4.915, 2.987, 19.963], [1.988, 3.741, 16.848], [2.118, 10.455, 14.002], [4.798, 3.126, 11.117], [4.281, 9.408, 14.679], [5.899, 5.152, 15.152], [0.325, 1.743, 13.96], [10.373, 3.399, 16.479], [1.945, 0.412, 18.119], [3.263, 5.46, 13.481], [8.829, 1.598, 17.697], [9.558, 8.818, 12.726], [4.226, 6.774, 15.213], [9.672, 5.807, 11.258]]}, "structure_after_r2SCAN": {"cell_angstrom": [10.5, 10.5, 29.0], "elements": "O Si O O Si O O O Si O O O Si Si O O Si O O Si Si Si O O O O O O O Si Si O O Si O Si Si O Si O O O O O O O Si O O Si O Si O Si O Si O O O Si O O O Si O O Si Si O O O O O O Hf O O Hf O Hf O Hf O O Hf O O O O O O Hf O O Hf Hf O O Hf O Hf O O O O O O Hf Hf Hf O Hf O Hf Hf O Hf O O O O Hf O O O Hf Hf O O Hf O O O Hf O O Hf O O O Hf O O O O Ce O O O O O Ce O Ce Ce Ce O O O O Ce O O O O O Ce Ce", "tags": "111010011110011110000000011011011100110100001000111110100110100100001011222122221211212122112121111122112111112221121122112212211222121112221221111111111111111111111111", "positions_angstrom": [[2.544, 8.269, 16.578], [8.908, 9.861, 11.67], [5.998, 6.228, 8.882], [5.727, 4.44, 7.1], [2.822, 8.304, 10.717], [9.86, 3.636, 5.7], [4.069, 10.345, 7.438], [8.656, 6.559, 13.869], [9.06, 2.828, 16.898], [6.779, 3.873, 9.483], [3.277, 8.232, 12.295], [3.89, 1.062, 5.096], [5.192, 7.603, 5.884], [6.051, 2.593, 10.182], [0.552, 5.108, 9.773], [3.228, 5.707, 8.89], [1.632, 6.073, 9.061], [2.062, 2.992, 5.449], [9.553, 6.292, 5.858], [6.739, 4.906, 8.257], [4.602, 10.347, 5.893], [10.162, 10.208, 6.326], [0.714, 2.523, 7.636], [4.682, 3.587, 5.012], [3.867, 2.398, 7.355], [4.433, 9.874, 17.257], [1.616, 3.549, 14.053], [0.279, 1.008, 5.528], [9.016, 2.187, 9.355], [8.429, 8.514, 9.201], [3.622, 2.554, 5.735], [8.169, 7.308, 10.307], [3.244, 1.248, 9.609], [3.49, 9.617, 13.18], [6.201, 0.14, 6.061], [4.479, 6.776, 8.728], [9.22, 8.069, 13.98], [0.727, 1.33, 9.941], [4.22, 1.172, 8.38], [2.143, 9.769, 10.705], [7.399, 4.626, 5.124], [4.439, 8.884, 5.186], [8.222, 4.952, 7.571], [5.248, 6.187, 5.089], [5.67, 1.5, 9.036], [1.017, 6.368, 7.565], [5.783, 4.693, 5.507], [9.318, 7.638, 8.194], [0.688, 5.693, 12.628], [1.784, 5.165, 13.696], [2.112, 1.699, 12.01], [2.081, 0.876, 10.617], [7.934, 3.585, 15.976], [8.778, 4.847, 6.024], [4.424, 0.267, 12.51], [7.301, 9.563, 6.564], [8.658, 9.953, 5.785], [9.053, 0.986, 14.547], [4.146, 7.96, 9.822], [10.303, 7.266, 6.949], [7.183, 1.978, 11.174], [10.142, 0.188, 7.88], [4.367, 7.405, 7.254], [8.778, 2.225, 10.986], [7.586, 9.566, 8.166], [0.325, 8.695, 6.296], [10.347, 1.604, 8.647], [0.586, 2.57, 6.021], [7.367, 9.797, 12.09], [6.732, 8.081, 6.161], [9.202, 9.612, 10.116], [1.64, 7.343, 10.136], [8.816, 8.99, 21.651], [5.316, 6.267, 21.85], [1.817, 7.741, 23.236], [7.918, 9.203, 17.394], [3.558, 1.345, 23.66], [10.563, -0.095, 22.13], [5.309, 3.738, 21.654], [10.563, 5.154, 22.137], [8.124, 9.077, 14.642], [5.318, 7.74, 23.241], [3.72, 5.209, 19.999], [6.969, 5.923, 17.544], [7.064, -0.097, 22.137], [2.725, 2.689, 18.676], [7.062, 1.343, 23.665], [1.741, 7.548, 18.987], [10.566, 9.036, 23.603], [1.814, 6.266, 21.848], [1.6, 5.363, 17.576], [6.296, -0.178, 17.698], [1.813, 1.017, 21.844], [0.724, 0.358, 15.711], [8.81, 2.49, 23.241], [2.752, -0.235, 15.93], [9.458, 6.07, 16.868], [8.627, 7.345, 19.493], [9.334, 10.005, 16.117], [5.61, 2.229, 13.943], [1.81, 2.489, 23.237], [7.069, 9.036, 23.613], [10.393, 8.239, 15.089], [5.77, 1.716, 17.918], [3.566, 6.597, 23.66], [9.252, 3.61, 11.645], [5.109, 4.148, 18.046], [9.048, 9.127, 19.182], [1.673, 1.168, 19.519], [5.5, 5.905, 18.998], [10.563, 1.342, 23.661], [3.564, 5.154, 22.135], [8.815, 6.267, 21.849], [1.81, 5.688, 19.509], [8.814, 1.849, 19.73], [8.813, 1.02, 21.848], [0.805, 7.194, 16.684], [10.343, 8.844, 17.56], [3.568, 9.039, 23.612], [10.567, 6.594, 23.664], [8.81, 3.509, 18.367], [7.655, 5.832, 15.641], [5.321, 8.988, 21.655], [5.314, 1.016, 21.851], [7.04, 5.257, 20.026], [8.817, 7.74, 23.238], [7.063, 5.152, 22.138], [10.447, 5.31, 19.969], [3.46, 0.047, 20.001], [3.563, -0.097, 22.134], [7.054, 3.785, 23.615], [1.82, 8.988, 21.65], [4.778, 7.731, 18.792], [5.31, 2.491, 23.24], [7.5, -0.031, 19.616], [10.41, -0.035, 19.976], [8.716, 5.562, 18.789], [8.805, 3.74, 21.657], [7.068, 6.593, 23.666], [1.811, 3.738, 21.654], [3.206, 8.935, 18.642], [10.556, 3.785, 23.611], [3.559, 3.788, 23.612], [9.446, 0.942, 11.855], [6.587, 0.557, 15.852], [3.846, 2.78, 12.937], [3.375, 1.735, 15.68], [0.191, 2.441, 19.752], [6.971, 2.468, 20.151], [3.848, 4.412, 15.773], [1.748, 6.087, 15.028], [6.384, 0.06, 13.822], [6.164, 7.252, 15.392], [5.656, 3.012, 16.08], [5.004, 2.635, 19.693], [2.153, 3.426, 16.639], [2.144, 10.224, 13.845], [4.81, 3.08, 11.089], [4.339, 9.2, 14.516], [6.083, 4.877, 14.773], [0.386, 1.524, 13.944], [10.502, 2.989, 16.19], [2.002, 0.07, 17.881], [3.339, 5.175, 13.139], [8.882, 1.252, 17.425], [9.733, 8.747, 12.56], [4.428, 6.425, 14.883], [9.618, 5.758, 11.245]]}, "run_times": ["melt and quench of 2 cells with the learned potential PET-MAD, 64 runs (168 atoms): 2,114 to 5,692 s each on 4 vCPUs (AMD EPYC, Intel Xeon).", "r²SCAN relaxation, 128 runs (168 atoms): 595 to 18,327 s each on 16 vCPUs (AMD EPYC, Intel Xeon).", "HSE06 single point, 4 runs (168 atoms): 548 to 1,435 s each on 16 vCPUs (AMD EPYC, Intel Xeon)."]}